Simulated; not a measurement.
{"formula": "Cu4AgAu7", "space_group": "P-1", "property": "Bader charges", "method": {"name": "r²SCAN, with Bader's analysis of the density", "program": "our DFT code", "known_error": "In our tests on over 100 crystals, our DFT code's and VASP's mean charges of an element differed by 0.01 e in the median, and by about 0.3 e at most, in perchlorates, where our DFT code's match a calculation with all the electrons."}, "notes": ["Sites are numbered by element in the order of the structure's list, and are given only where an element's atoms differ by 0.05 e or more.", "A Bader charge is not an oxidation state: in a salt it's usually smaller, and in an alloy it also counts how the atoms share the space.", "Our own script averages the atoms' charges, and gives any maximum of the density on a bond between two like atoms of a non-metal or metalloid to those atoms.", "Electrons between the atoms, as in an electride, count as an atom's unless the density has a maximum there.", "The values leave out spin–orbit coupling."], "values": {"mean_charges_e": {"Cu": 0.36, "Ag": 0.24, "Au": -0.24}, "charges_of_unlike_sites_e": {"Au1": -0.22, "Au2": -0.27, "Au3": -0.28, "Au4": -0.19}, "mean_basin_volumes_Å3": {"Cu": 11.6, "Ag": 14.9, "Au": 18.1}}, "structure": {"cell": {"a": 4.965, "b": 5.585, "c": 7.292, "alpha": 78.63, "beta": 71.9, "gamma": 89.75}, "sites": [["Cu", "2i", 0.1625, 0.4145, 0.3308], ["Cu", "2i", 0.3453, 0.8307, 0.6643], ["Ag", "1a", 0, 0, 0], ["Au", "1c", 0, 0.5, 0], ["Au", "2i", 0.1797, 0.9095, 0.3487], ["Au", "2i", 0.3171, 0.3375, 0.6534], ["Au", "2i", 0.4983, 0.7484, 0.9937]], "relaxed_in": "r²SCAN", "starting_structure": "a calculated one from the Alexandria database"}, "ground_state": {"method": "r²SCAN", "program": "our DFT code", "energy_above_hull_meV_per_atom": 38, "magnetic_order": "none"}, "run_times": {"this_property": ["Our DFT code, r²SCAN single point with Bader charges (12 atoms, 480 k-points): 63 s on 16 vCPUs (Intel Xeon)."]}}